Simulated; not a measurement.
{"formula": "C9H6BrClO", "space_group": "P2_1/c", "property": "Bader charges", "method": {"name": "r²SCAN+rVV10, with Bader's analysis of the density", "program": "our DFT code", "known_error": "In our tests on over 100 crystals, our DFT code's and VASP's mean charges of an element differed by 0.01 e in the median, and by about 0.3 e at most, in perchlorates, where our DFT code's match a calculation with all the electrons."}, "notes": ["Sites are numbered by element in the order of the structure's list, and are given only where an element's atoms differ by 0.05 e or more.", "A Bader charge is not an oxidation state: in a salt it's usually smaller, and in an alloy it also counts how the atoms share the space.", "Our own script averages the atoms' charges, and gives any maximum of the density on a bond between two like atoms of a non-metal or metalloid to those atoms.", "The remaining notes are on the crystal's structure and ground state.", "In a crystal of molecules, the gap in r²SCAN+rVV10 was typically 35 to 45% narrower than by G₀W₀ in our tests."], "values": {"mean_charges_e": {"C": 0.11, "H": 0.1, "O": -1.19, "Br": -0.12, "Cl": -0.27}, "charges_of_unlike_sites_e": {"C1": 0.0, "C2": 0.0, "C3": -0.03, "C4": -0.04, "C5": -0.04, "C6": -0.03, "C7": 0.09, "C8": 1.05, "C9": -0.02, "H1": 0.11, "H2": 0.08, "H3": 0.08, "H4": 0.1, "H5": 0.08, "H6": 0.14}, "mean_basin_volumes_Å3": {"C": 9.5, "H": 6.1, "O": 18.3, "Br": 35.1, "Cl": 30.3}}, "structure": {"cell": {"a": 7.551, "b": 8.101, "c": 15.291, "beta": 116.66}, "sites": [["C", "4e", 0.1775, 0.1589, 0.2838], ["C", "4e", 0.1858, 0.1425, 0.4552], ["C", "4e", 0.2115, 0.0779, 0.3779], ["C", "4e", 0.2178, 0.0389, 0.5333], ["C", "4e", 0.271, 0.5863, 0.8798], ["C", "4e", 0.2722, 0.6265, 0.0344], ["C", "4e", 0.2846, 0.0469, 0.2429], ["C", "4e", 0.2981, 0.621, 0.7928], ["C", "4e", 0.3002, 0.6909, 0.9576], ["H", "4e", 0.02, 0.1666, 0.2336], ["H", "4e", 0.1423, 0.23, 0.9548], ["H", "4e", 0.1983, 0.0869, 0.5947], ["H", "4e", 0.2926, 0.7041, 0.096], ["H", "4e", 0.3465, 0.6822, 0.4581], ["H", "4e", 0.4357, 0.0903, 0.2646], ["O", "4e", 0.3295, 0.7524, 0.7641], ["Br", "4e", 0.2677, 0.1102, 0.7995], ["Cl", "4e", 0.1696, 0.0341, 0.1131]], "relaxed_in": "r²SCAN+rVV10", "starting_structure": "a measured one from the Crystallography Open Database"}, "ground_state": {"method": "r²SCAN+rVV10", "program": "our DFT code", "energy_above_hull_meV_per_atom": 219, "magnetic_order": "none"}, "notes_on_the_results": {"notes": ["The remaining notes are on the crystal's structure and ground state.", "Its volume ends 7% smaller than in the measured structure from which it began. The calculation leaves out thermal and zero-point expansion."]}, "run_times": {"this_property": ["Our DFT code, r²SCAN+rVV10 single point with Bader charges (72 atoms, 48 k-points): 44 s on 16 vCPUs (Intel Xeon)."]}}